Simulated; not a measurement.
{"material": "amorphous Zr₉₂Al₈ oxynitride with 41% N", "family": "amorphous high-κ oxides", "design": {"base": "Zr", "second": "Al", "second_percent": 8, "third": null, "third_percent": 0, "fourth": null, "fourth_percent": 0, "nitrogen": 41}, "nominal_atomic_percent": {"Al": 3.05, "N": 25.39, "O": 36.54, "Zr": 35.03}, "method": "The learned potential PET-MAD-S 1.6 cooled 6 melts of about 98 atoms (starting temperature 3800 to 4300 K) at 84 to 270 K/ps, with its pressure corrected to DFT's, to 45% of their starting temperature, and then to 300 K in a few ps. r²SCAN+rVV10 then relaxed each glass's atoms and volume at 0 K. Springs kept the hot anions from pairing. So fast a quench leaves more disorder than a real glass has, and the composition may really crystallise or unmix. VASP then calculated the cells in r²SCAN+rVV10 at one k-point, without spin. A cell counts as relaxed if no force is over 0.15 eV/Å. A learned potential proposes how the ions follow a strain or a field, and directions in which it slides are pinned. That can leave one cell's modulus a fifth too high. The moduli are Voigt's averages, an upper bound. Neighbours are counted within 1.32 times the cation's usual distance to its three nearest anions, and their means are over the cations. The mean bond length averages each kind of bond's median. The formation energy is from the elements' crystals and molecules, whose runs had their own cutoff and k-meshes, with no correction. The electrons' responses are plain r²SCAN's. The spectrum is of independent electrons on a finer mesh, with the empty bands raised by HSE06's shift. Tauc's line is fitted where α is 30,000 to 200,000 per cm, and no gap is given where it ends well below the cells' lowest transitions. The index is at 633 nm, from ε∞ in a finite field, with that spectrum's dispersion.", "check_against_measurements": {"summary": "Against measurements on dense films and bulk glasses of oxides and oxynitrides, this method's mean error, and its root-mean-square error in a change, were: density 1% low and 5% (45 cases); Young's modulus 18% low and 21% (29 cases); index 1% high and 3% (34 cases); dielectric constant κ 3% low and 37% (76 cases); Tauc gap 13% low and 23% (31 cases, and 1 with no value). Over amorphous materials of all sorts, they were 1% high and 2% for 50 bond lengths, and 1% high and 13% for 53 coordination numbers. No formation energy or thermal conductivity was compared.", "properties": {"density": {"bar": "met", "least_change_taken_as_resolved": "12%"}, "Young's modulus": {"bar": "missed, with an error in a change of 21% (23% among films), against a bar of 11% and 64% for predicting no change", "least_change_taken_as_resolved": "26%"}, "refractive index": {"bar": "missed, with an error in a change of 4.1% among films, against a bar of 3.5% and 19% for predicting no change", "least_change_taken_as_resolved": "7%"}, "dielectric constant κ": {"bar": "missed, with an error in a change of 37% (45% among films), against a bar of 15% and 90% for predicting no change", "least_change_taken_as_resolved": "57%"}, "Tauc gap": {"bar": "missed, with an error in a change of 23%, against a bar of 9% and 39% for predicting no change", "least_change_taken_as_resolved": "26%"}, "mean bond length": {"bar": "missed, with an error in a change of 2.7% among films, against a bar of 2% and 22% for predicting no change", "least_change_taken_as_resolved": "4%"}, "mean coordination number": {"bar": "missed, with an error in a change of 13% (15% among films), against a bar of 10% and 69% for predicting no change", "least_change_taken_as_resolved": "17%"}}}, "known_limit": "In the comparison with measurements, five of nine films with much La or Zr had a calculated κ of 1.6 to 1.8 times the measured one, though two of LaLuO₃ had a third too little. So a rise in κ that comes from adding either may not be real.", "density_g_per_cm3": {"mean": 5.434, "standard_error": 0.014, "cells": 6}, "youngs_modulus_gpa": {"mean": 157.116, "standard_error": 5.82, "cells": 6}, "refractive_index": {"mean": 2.51, "standard_error": 0.01, "cells": 4}, "static_dielectric_constant": {"mean": 27.555, "standard_error": 1.146, "cells": 4}, "tauc_gap_ev": {"mean": 3.143, "standard_error": 0.106, "cells": 4}, "mean_coordination": {"mean": 5.893, "standard_error": 0.033, "cells": 6}, "mean_bond_length_angstrom": {"mean": 2.141, "standard_error": 0.002, "cells": 6}, "formation_energy_ev_per_atom": {"mean": -2.763, "standard_error": 0.006, "cells": 6}, "reuss_lower_bound_on_youngs_modulus_gpa": 142.358, "neighbours": {"Al": {"N": {"number": 1.722, "median_distance_angstrom": 1.889}, "O": {"number": 2.611, "median_distance_angstrom": 1.805}}, "N": {"Al": {"number": 0.207, "median_distance_angstrom": 1.889}, "Zr": {"number": 3.707, "median_distance_angstrom": 2.157}}, "O": {"Al": {"number": 0.218, "median_distance_angstrom": 1.805}, "Zr": {"number": 3.204, "median_distance_angstrom": 2.162}}, "Zr": {"N": {"number": 2.686, "median_distance_angstrom": 2.157}, "O": {"number": 3.343, "median_distance_angstrom": 2.162}}}, "spectrum": {"note": "Near and below the gap it includes the defect states that so fast a quench leaves.", "photon_energy_ev": [2.1, 2.6, 3.1, 3.6, 4.1, 4.6, 5.1, 5.6, 6.1], "epsilon_2": [0.0, 0.0, 0.047, 0.537, 1.935, 3.636, 4.857, 5.672, 6.328]}, "notes_on_the_results": {"remarks": ["1 of the 6 melts showed Bragg peaks at first, and ended amorphous only when cooled again, faster.", "HSE06's highest filled and lowest empty levels at Γ, which may be a defect's, lie 3.01, 3.23, 2.90, 3.43 eV apart in the cells. It puts the six levels on each side of the gap 0.82 eV further apart, on average, than r²SCAN does.", "Tauc's line is fitted to the cells' mean r²SCAN spectrum of independent electrons, raised by that much, where α is 30,000 to 200,000 cm⁻¹. α first reaches 10,000 cm⁻¹ at 3.35 eV and 100,000 cm⁻¹ at 4.00 eV.", "The cells' own indices are 2.487, 2.502, 2.537, 2.512, and those cells' mean density is 5.431 g/cm³."]}, "run_times": ["melt and quench on the learned potential PET-MAD-S 1.6 (with VASP's single points, to correct its pressure), 6 runs (97 to 100 atoms): 6,490 to 10,380 s each on 4 vCPUs (AMD EPYC).", "r²SCAN+rVV10 relaxation in VASP, 6 runs (97 to 100 atoms): 478 to 1,102 s each on 16 vCPUs (AMD EPYC, Intel Xeon).", "r²SCAN response to a field in VASP, 4 runs (97 to 100 atoms): 1,044 to 2,534 s each on 16 vCPUs (AMD EPYC, Intel Xeon).", "r²SCAN+rVV10 force constants in VASP, 4 runs (97 to 100 atoms): 469 to 1,077 s each on 16 vCPUs (AMD EPYC, Intel Xeon).", "r²SCAN+rVV10 elastic constants in VASP, 6 runs (97 to 100 atoms): 580 to 1,134 s each on 16 vCPUs (AMD EPYC, Intel Xeon).", "HSE06 levels in VASP, 4 runs (97 to 100 atoms): 178 to 297 s each on 16 vCPUs (AMD EPYC, Intel Xeon).", "r²SCAN optical spectrum in VASP, 4 runs (97 to 100 atoms): 522 to 1,133 s each on 16 vCPUs (AMD EPYC, Intel Xeon)."]}